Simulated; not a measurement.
{"formula": "Ba2LaPtO6", "space_group": "Fm-3m", "property": "optical response and colour of a metal", "method": {"name": "r²SCAN", "program": "dft", "known_error": "In our tests on 21 metals, its reflectance near 633 nm missed the measured one by 4 percentage points in the median, but by 19 to 28 in copper, TiN and AuAl₂, and in an earlier test by 38 in VN."}, "notes": ["The spectrum is that of independent particles, without local fields or spin–orbit coupling. The free electrons' damping isn't calculated, but taken as 0.1 eV. The transitions between bands are smeared by 0.1 eV, and their lifetimes, which would smooth peaks and dips, are left out.", "A reflectance is a flat surface's at normal incidence, and the colour is that of its mirror reflection in daylight. They and ε are means over polarisations. The film is free-standing and has that mean ε, and the sunlight is AM1.5G. The sphere is far smaller than the wavelength, and a value for a range is a mean over photon energy. The dip is the lowest clear local minimum from 390 to 750 nm, and its place is only rough.", "These are the figures of the magnetic order that is given, and can change much with that order. The plasma energy and colour can be far off if the moments are false. r²SCAN misplaces the f levels of La, so the transitions from or to them are unreliable.", "The lowest plasmon is taken as the first energy at which ε₁ rises through zero with an ε₂ under 2, or under 5 if that zero is sharp. The strongest peak of energy loss can lie far higher.", "The remaining notes are on the crystal's structure and ground state.", "Without a U, r²SCAN can turn an insulating oxide or halide with moments into a metal.", "The magnetic orders were compared without spin–orbit coupling, which is strong on Pt, and can change which is lowest.", "r²SCAN can give a metal moments that are too large, or that the real one lacks, and can choose the wrong order."], "caution": "The crystal's structure or ground state is in some doubt; see the notes after the results.", "values": {"unscreened_plasma_energy_of_free_electrons_eV": 1.54, "lowest_plasmon_eV": 0.76, "interband_onset_eV": null, "width_of_clear_window_above_plasmon_eV": 0.64, "reflectance_percent": {"450 nm": 14, "550 nm": 12, "633 nm": 10, "650 nm": 10}, "permittivity_at_633_nm": {"ε1": 3.6, "ε2": 0.75}, "dip_in_reflectance": {"wavelength_nm": 660, "reflectance_percent": 10}, "interband_ε2": {"0.5 eV": 1.0, "0.75 eV": 0.22, "1 eV": 0.4, "1.25 eV": 0.98, "1.5 eV": 1.5, "2 eV": 0.65, "3 eV": 0.24, "5 eV": 5.5}, "colour_CIELAB": {"L*": 41, "a*": -3, "b*": -4, "C*": 5}, "sunlight_absorbed_by_an_opaque_piece_percent": 84, "daylight_through_a_10_nm_film_percent": 92, "absorption_of_a_small_sphere_in_water_um2_per_um3": {"400 to 700 nm": 2.1, "700 to 1350 nm": 3.6}, "mean_interband_ε2_from_800_to_2500_nm": 0.71}, "structure": {"cell": {"a": 8.588}, "sites": [["Ba", "8c", 0.25, 0.25, 0.25], ["La", "4a", 0, 0, 0], ["Pt", "4b", 0.5, 0.5, 0.5], ["O", "24e", 0.2703, 0, 0]], "relaxed_in": "r²SCAN", "starting_structure": "a calculated one from the Open Quantum Materials Database"}, "ground_state": {"method": "r²SCAN", "program": "dft", "energy_above_hull_meV_per_atom": 0, "magnetic_order": "ferromagnetic"}, "notes_on_the_results": {"notes": ["With the transitions between bands, the lowest plasmon lies at 0.76 eV, where the mean ε₁ rises through zero and ε₂, with the free electrons' part, is 0.74.", "Up to 8 eV, the mean ε₂ of the transitions between bands has local peaks of 2.5 at 1.6 eV, 0.32 at 3.2 eV, 6.5 at 4.8 eV and 7.3 at 6.9 eV. It is already over 1 at 0.3 eV, the lowest energy that is looked at, so no onset is given. But it falls under 1 higher up. Counting only energies below 5 eV, it stays there longest from 1.88 eV, and that stretch ends at 4.26 eV. It stays under 1 from the plasmon up to 1.40 eV, which is a clear window of 0.64 eV.", "Between 0.5 and 5 eV, a small sphere of it in water absorbs with its most prominent peak at 0.61 eV, where its cross-section for each volume is 44 μm² per μm³ and ε is −3.4 + 1.5i. The sphere's plasmon needs ε₁ near −3.5 and a small ε₂.", "The remaining notes are on the crystal's structure and ground state.", "The Pt ions lie on a symmetry axis and, by a rough count from the net moment, may have their d level partly filled. Uniform strains that split it led to no clearly lower state, but no run started from a Jahn–Teller distortion that alternates from ion to ion. So r²SCAN could have missed a gap that needs such a distortion, or an order of the orbitals or charges.", "Spin–orbit coupling takes the ground state's largest spin moment from 0.36 to 0.18 μB."]}, "run_times": {"this_property": ["r²SCAN single point with independent-particle optics (10 atoms, 8×8×8 k-mesh, 75 empty bands, spin-polarised): 30 min on 4 vCPUs (AMD EPYC)."]}}